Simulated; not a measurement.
{"formula": "CaY2SnC", "space_group": "P4/mmm", "property": "optical response and colour of a metal", "method": {"name": "r²SCAN", "program": "dft", "known_error": "In our tests on 21 metals, its reflectance near 633 nm missed the measured one by 4 percentage points in the median, but by 19 to 28 in copper, TiN and AuAl₂, and in an earlier test by 38 in VN."}, "notes": ["The spectrum is that of independent particles, without local fields or spin–orbit coupling. The free electrons' damping isn't calculated, but taken as 0.1 eV. The transitions between bands are smeared by 0.1 eV, and their lifetimes, which would smooth peaks and dips, are left out.", "A reflectance is a flat surface's at normal incidence, and the colour is that of its mirror reflection in daylight. They and ε are means over polarisations. The film is free-standing and has that mean ε, and the sunlight is AM1.5G. The sphere is far smaller than the wavelength, and a value for a range is a mean over photon energy. The dip is the lowest clear local minimum from 390 to 750 nm, and its place is only rough.", "The lowest plasmon is taken as the first energy at which ε₁ rises through zero with an ε₂ under 2, or under 5 if that zero is sharp. The strongest peak of energy loss can lie far higher. Over 8 eV ε₁ often grazes zero, so the plasmon can be many eV wide, and another zero could have counted. Its energy hasn't been tested against measurement."], "structure": {"cell": {"a": 4.905, "c": 4.937}, "sites": [["Ca", "1a", 0, 0, 0], ["Y", "2e", 0, 0.5, 0.5], ["Sn", "1c", 0.5, 0.5, 0], ["C", "1b", 0, 0, 0.5]], "relaxed_in": "r²SCAN", "starting_structure": "a calculated one from the Alexandria database"}, "values": {"unscreened_plasma_energy_of_free_electrons_eV": 1.57, "least_unscreened_plasma_energy_over_polarisations_eV": 1.49, "polarisation_of_plasmon_and_onset": "along c", "lowest_plasmon_eV": 12.9, "interband_onset_eV": null, "reflectance_percent": {"450 nm": 41, "550 nm": 40, "633 nm": 42, "650 nm": 42}, "permittivity_at_633_nm": {"ε1": 8.0, "ε2": 14}, "dip_in_reflectance": {"wavelength_nm": 470, "reflectance_percent": 39}, "interband_ε2": {"0.5 eV": 12, "0.75 eV": 11, "1 eV": 13, "1.25 eV": 14, "1.5 eV": 14, "2 eV": 13, "3 eV": 16, "5 eV": 7.7}, "colour_CIELAB": {"L*": 70, "a*": 2, "b*": 0, "C*": 2}, "sunlight_absorbed_by_an_opaque_piece_percent": 58, "daylight_through_a_10_nm_film_percent": 33, "width_of_hyperbolic_range_eV": 0.0, "absorption_of_a_small_sphere_in_water_um2_per_um3": {"400 to 700 nm": 12, "700 to 1350 nm": 4.6}, "mean_interband_ε2_from_800_to_2500_nm": 13}, "ground_state": {"method": "r²SCAN", "program": "dft", "energy_above_hull_meV_per_atom": 22, "magnetic_order": "none"}, "notes_on_the_results": {"notes": ["The free electrons' plasma energy is 1.57 eV (1.5 across c and 1.7 along c). The plasmon is given for light polarised along c, where the crystal conducts best. That polarisation's ε₁ first rises through zero at 0.37 eV, but with an ε₂ of 12 that is too damped to count as a plasmon. The lowest zero that is sharp, or has little loss, is the plasmon at 12.90 eV.", "Up to 8 eV, the mean ε₂ of the transitions between bands has local peaks of 15 at 1.4 eV, 16 at 3.0 eV, 8.9 at 5.1 eV and 4.4 at 6.7 eV. For light polarised along c, the ε₂ of the transitions between bands is already over 1 at 0.3 eV, the lowest energy that is looked at, so no onset is given. A clear window, in which it stays under 1 just above the plasmon, is looked for only where the plasmon lies under 5 eV.", "Between 0.5 and 5 eV, a small sphere of it in water absorbs with its most prominent peak at 4.79 eV, where its cross-section for each volume is 72 μm² per μm³ and ε is −2.1 + 5.6i for the polarisation that absorbs most. The sphere's plasmon needs ε₁ near −3.5 and a small ε₂.", "From 3.21 eV to 3.66 eV, ε₁ is negative for one polarisation and positive for another, and that is the widest of several such stretches. But to count as hyperbolic it has to be larger in size than ε₂ in both, and no such range is 0.05 eV wide. Within that stretch it comes nearest at 3.36 eV, where ε is 3.8 + 14i across c and −4.5 + 17i along c."]}, "run_times": {"this_property": ["r²SCAN single point with independent-particle optics (5 atoms, 490 k-points, 245-point k-mesh for the optics, 75 bands, k·p interpolation between the k-points): 32 s on 4 vCPUs (AMD EPYC)."]}}